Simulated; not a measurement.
{"material": "amorphous Ga₂Ti₂O₇ on monolayer WS₂", "family": "amorphous insulators on monolayer channels", "design": {"channel": "WS2", "host": "Ga", "guest": "Ti", "share": 0.5, "nitrogen": 0}, "what": "one periodic stack of amorphous Ga₂Ti₂O₇ and monolayer WS₂, with two interfaces", "formula": "Ga22Ti22W12H8O81S24", "method": "A stack is periodic, with one perfect trigonal prismatic sheet of 12 formula units between the two faces of a film of the insulator. The film was melted and quenched alone by the learned potential PET-MAD, with every mass set to 25 u, and four hydrogens on each face, which extra anions balance (two H₂O in an oxide). Restraints kept it within 21 Å, the anions apart, and each hydrogen on an anion near its face. That potential, with D3's dispersion, laid the sheet on the film and set the stack's height. Then r²SCAN+rVV10 relaxed its atoms for up to about eight steps at Γ, and r²SCAN at one other k-point lined up the sheet and the film's middle by the potentials at their atoms. The insulator's edges are medians over 6 cells of the glass alone, which PET-MAD quenched and r²SCAN relaxed. They are from PBE0 with 1/ε∞ of exact exchange, in one snapshot of PET-MAD's zero-point and 300 K vibrations. The sheet is cut from the 2H crystal, as r²SCAN+rVV10 relaxes that. Its edges are the free sheet's in HSE06, each moved as spin–orbit coupling moves r²SCAN's. The code is our DFT code, but for the crystal, the spin–orbit shifts and the glass's ε∞, which are VASP's.", "check_against_measurements": {"summary": "This method failed its check, against 20 barriers for holes by photoemission on MoS₂ and WS₂ of one or more layers. A change of insulator was 1.31 eV off (root mean square), where 0.5 was allowed and predicting no change gives 1.28. The values were 1.0 eV off, and the worst, one each of TiO₂ and ZnO, 2.5 eV. Three changes of channel on silica were 0.95 eV off, against 0.57. Six conduction edges by internal photoemission were from 0.4 eV too low to 1.4 eV too high. These figures are from before hydrogen was tethered to the anions in the melt. The channel's gap, which the barrier for electrons subtracts, is unchecked, as are the density, the permittivity and the bonds.", "properties": {}}, "caveats": ["The barriers rest on the dipoles of the film's faces, which the potential and the assumed amount of hydrogen set, and the standard errors leave that out. The potential feels no long-range field, and nothing keeps a film unpolarised. So a stack's barriers are for the film's middle, between faces whose own can differ by 2 eV. An insulator that is grown on a sheet may meet it quite differently, and its screening of the sheet's gap isn't included.", "A stack has a gap if r²SCAN gives it over 0.3 eV at its one k-point. The others are averaged in, and the mean is unsound if they are the majority.", "By our own rule, a cell is partly crystallised if its cations' strongest Bragg peak is over half a perfect crystal's. Glassy ones have 0.15 to 0.4 of it, and some lie between.", "The hybrid's gaps of these glasses can miss those of real films by about 2 eV either way. Silica's is 9.9 eV against a measured 8.9 (Afanas'ev and Stesmans, 2000).", "The quick quench leaves defects in some films, such as molecules of water, or silicon with under four anions."], "this_stack": {"electron_barrier_ev": 0.672, "hole_barrier_ev": 2.6, "r2scan_gap_at_one_k_point_ev": 1.775}, "mean_of_all_stacks": {"electron_barrier_ev": 0.601, "hole_barrier_ev": 2.67, "percent_with_a_gap": 100.0}, "partly_crystallised": false, "strongest_bragg_peak_of_the_cations": 0.256, "closest_pair_across_without_hydrogen": {"atoms": "S–O", "angstrom": 2.98}, "hydrogens_on_no_anion": 0, "oxygens_with_two_or_more_hydrogens": 0, "quench_ps": 15.3, "structure_from_learned_potential": {"lattice_angstrom": [[10.97, 0.0, 0.0], [-5.485, 9.5, 0.0], [0.0, 0.0, 22.786]], "sites_fractional": [["W", 0.1737, 0.6538, 0.0649], ["S", 0.8404, 0.3202, 0.9969], ["S", 0.839, 0.3186, 0.1341], ["W", 0.3401, 0.9872, 0.0648], ["S", 0.0062, 0.6533, 0.9969], ["S", 0.0085, 0.6528, 0.1334], ["W", 0.1734, 0.1536, 0.0659], ["S", 0.8396, 0.8177, 0.9992], ["S", 0.8409, 0.821, 0.1352], ["W", 0.3406, 0.4864, 0.0663], ["S", 0.0063, 0.1527, 0.9973], ["S", 0.0071, 0.1538, 0.1345], ["W", 0.5068, 0.8202, 0.0654], ["S", 0.1735, 0.4852, 0.9975], ["S", 0.1733, 0.4877, 0.1334], ["W", 0.5063, 0.3199, 0.0659], ["S", 0.1716, 0.9862, 0.9969], ["S", 0.1743, 0.9866, 0.1341], ["W", 0.6729, 0.6526, 0.0671], ["S", 0.3398, 0.3204, 0.9976], ["S", 0.3402, 0.32, 0.135], ["W", 0.8403, 0.9868, 0.0663], ["S", 0.5073, 0.6528, 0.9976], ["S", 0.5061, 0.655, 0.1349], ["W", 0.6728, 0.153, 0.0652], ["S", 0.3404, 0.8198, 0.9962], ["S", 0.3402, 0.8212, 0.1331], ["W", 0.84, 0.4862, 0.0657], ["S", 0.5069, 0.1549, 0.9964], ["S", 0.5063, 0.1527, 0.134], ["W", 0.0072, 0.8195, 0.0663], ["S", 0.6728, 0.4868, 0.9977], ["S", 0.6736, 0.486, 0.135], ["W", 0.006, 0.3188, 0.0656], ["S", 0.6743, 0.9864, 0.997], ["S", 0.6726, 0.9868, 0.134], ["Ga", 0.5992, 0.1016, 0.337], ["O", 0.2334, 0.5783, 0.7622], ["Ti", 0.663, 0.5768, 0.5811], ["Ga", 0.3605, 0.3727, 0.8177], ["Ga", 0.0414, 0.1596, 0.7533], ["O", 0.1875, 0.2749, 0.5379], ["O", 0.6516, 0.8083, 0.69], ["O", 0.0219, 0.4427, 0.2545], ["O", 0.0742, 0.0232, 0.5638], ["O", 0.3146, 0.7023, 0.6626], ["O", 0.2639, 0.1274, 0.4829], ["O", 0.4974, 0.8609, 0.7794], ["Ti", 0.7779, 0.95, 0.3042], ["O", 0.4425, 0.3957, 0.4167], ["O", 0.3088, 0.4719, 0.6617], ["O", 0.388, 0.0848, 0.59], ["O", 0.2547, 0.2726, 0.7508], ["Ti", 0.1275, 0.3566, 0.382], ["Ti", 0.6849, 0.8714, 0.6145], ["O", 0.0038, 0.0843, 0.6802], ["O", 0.6829, 0.7703, 0.3937], ["Ga", 0.9851, 0.8303, 0.5678], ["O", 0.8048, 0.6079, 0.7254], ["O", 0.4847, 0.2602, 0.7081], ["O", 0.7243, 0.7785, 0.7889], ["O", 0.9541, 0.2805, 0.3617], ["Ti", 0.421, 0.7625, 0.2986], ["O", 0.6216, 0.9814, 0.4818], ["O", 0.4443, 0.3215, 0.8714], ["Ti", 0.2761, 0.6387, 0.4277], ["Ga", 0.966, 0.6324, 0.4319], ["Ga", 0.8909, 0.4133, 0.6213], ["Ga", 0.2642, 0.9519, 0.642], ["O", 0.4138, 0.8026, 0.3807], ["O", 0.178, 0.4497, 0.4538], ["Ti", 0.8269, 0.2659, 0.7596], ["O", 0.5961, 0.8461, 0.2684], ["O", 0.7894, 0.7732, 0.2831], ["O", 0.5865, 0.2196, 0.3919], ["O", 0.1378, 0.7866, 0.344], ["O", 0.1542, 0.9697, 0.6978], ["O", 0.8546, 0.0995, 0.2564], ["O", 0.1338, 0.5982, 0.8768], ["O", 0.7985, 0.2937, 0.6845], ["Ga", 0.8914, 0.8671, 0.8298], ["O", 0.0239, 0.549, 0.6785], ["Ti", 0.0821, 0.121, 0.4843], ["O", 0.2138, 0.5517, 0.3546], ["O", 0.9287, 0.4699, 0.7891], ["Ti", 0.3852, 0.351, 0.6893], ["O", 0.2552, 0.5846, 0.5531], ["Ti", 0.1082, 0.4551, 0.8287], ["O", 0.9856, 0.7737, 0.8092], ["O", 0.1714, 0.7736, 0.7555], ["O", 0.4974, 0.5032, 0.764], ["Ga", 0.4933, 0.5244, 0.4734], ["O", 0.5782, 0.953, 0.6003], ["O", 0.3082, 0.105, 0.3657], ["O", 0.144, 0.9838, 0.2791], ["O", 0.1244, 0.7971, 0.5989], ["O", 0.7933, 0.4554, 0.4475], ["Ga", 0.0905, 0.6174, 0.3014], ["Ga", 0.1637, 0.6911, 0.5451], ["O", 0.6927, 0.0095, 0.363], ["O", 0.6666, 0.4896, 0.3332], ["O", 0.9559, 0.9846, 0.3385], ["O", 0.4644, 0.5965, 0.3079], ["Ga", 0.8219, 0.7853, 0.4525], ["Ga", 0.6456, 0.6424, 0.331], ["O", 0.9328, 0.2862, 0.8486], ["Ti", 0.3484, 0.2245, 0.552], ["O", 0.4464, 0.663, 0.4594], ["Ti", 0.482, 0.119, 0.7472], ["O", 0.7435, 0.2162, 0.5455], ["Ti", 0.4982, 0.0177, 0.544], ["O", 0.4466, 0.974, 0.2943], ["O", 0.9712, 0.6818, 0.2598], ["O", 0.848, 0.0397, 0.5861], ["O", 0.971, 0.2292, 0.4924], ["O", 0.0448, 0.3321, 0.7443], ["O", 0.0514, 0.0309, 0.8019], ["O", 0.3376, 0.0555, 0.8001], ["O", 0.2063, 0.3013, 0.3092], ["O", 0.6807, 0.6306, 0.4969], ["O", 0.8488, 0.9481, 0.8889], ["Ga", 0.3843, 0.6226, 0.6098], ["Ti", 0.0598, 0.1614, 0.6133], ["Ga", 0.4256, 0.221, 0.4263], ["O", 0.1425, 0.6752, 0.461], ["Ti", 0.3383, 0.7761, 0.7358], ["Ga", 0.8943, 0.2689, 0.2851], ["Ti", 0.801, 0.0957, 0.517], ["O", 0.4702, 0.4228, 0.5464], ["O", 0.9922, 0.4952, 0.5511], ["O", 0.2651, 0.7009, 0.2574], ["Ga", 0.5816, 0.8539, 0.4215], ["O", 0.2736, 0.2273, 0.6314], ["Ti", 0.7458, 0.4004, 0.3637], ["O", 0.3502, 0.8631, 0.5269], ["Ga", 0.7089, 0.3525, 0.5135], ["Ga", 0.153, 0.1174, 0.3363], ["O", 0.8089, 0.7595, 0.602], ["Ti", 0.9697, 0.6254, 0.7516], ["Ga", 0.1016, 0.4014, 0.5355], ["O", 0.8871, 0.9726, 0.475], ["O", 0.6467, 0.1853, 0.7862], ["O", 0.8998, 0.7359, 0.3879], ["O", 0.9599, 0.7558, 0.4942], ["Ti", 0.9729, 0.8224, 0.3145], ["O", 0.2343, 0.4122, 0.8527], ["Ti", 0.6528, 0.6313, 0.7264], ["O", 0.1314, 0.1936, 0.4089], ["O", 0.0451, 0.3317, 0.6191], ["O", 0.9424, 0.5207, 0.3585], ["O", 0.8281, 0.0872, 0.7624], ["Ga", 0.2805, 0.9555, 0.3175], ["O", 0.7312, 0.2706, 0.2995], ["O", 0.5594, 0.7018, 0.5798], ["O", 0.5164, 0.2195, 0.5032], ["Ti", 0.1523, 0.4823, 0.6917], ["O", 0.5708, 0.5242, 0.6562], ["O", 0.4015, 0.9628, 0.6959], ["O", 0.7436, 0.461, 0.5829], ["Ga", 0.6771, 0.9106, 0.7616], ["Ti", 0.1571, 0.9421, 0.7736], ["H", 0.2072, 0.3207, 0.268], ["H", 0.0777, 0.4551, 0.2195], ["H", 0.89, 0.6218, 0.2365], ["H", 0.3957, 0.5039, 0.322], ["H", 0.4482, 0.2393, 0.8595], ["H", 0.7555, 0.8869, 0.9037], ["H", 0.219, 0.6502, 0.8993], ["H", 0.926, 0.2024, 0.8659]]}, "structure_after_r2scan": {"lattice_angstrom": [[10.97, 0.0, 0.0], [-5.485, 9.5, 0.0], [0.0, 0.0, 22.786]], "sites_fractional": [["W", 0.1969, 0.6261, 0.0685], ["S", 0.8634, 0.2924, 0.0001], ["S", 0.8613, 0.2911, 0.1375], ["W", 0.3635, 0.9595, 0.0682], ["S", 0.0293, 0.6258, 1.0], ["S", 0.0312, 0.6261, 0.137], ["W", 0.1966, 0.1259, 0.0695], ["S", 0.8632, 0.7916, 0.0007], ["S", 0.8641, 0.7932, 0.1379], ["W", 0.3637, 0.4588, 0.0696], ["S", 0.0306, 0.1262, 0.0003], ["S", 0.03, 0.1254, 0.1385], ["W", 0.53, 0.792, 0.0684], ["S", 0.1967, 0.4582, 0.0005], ["S", 0.1963, 0.4595, 0.138], ["W", 0.5298, 0.2925, 0.0694], ["S", 0.1961, 0.9598, 0.9998], ["S", 0.1976, 0.9585, 0.1378], ["W", 0.6967, 0.6256, 0.0695], ["S", 0.363, 0.2924, 0.0007], ["S", 0.3632, 0.2921, 0.1387], ["W", 0.8636, 0.9595, 0.069], ["S", 0.53, 0.6244, 0.0001], ["S", 0.5304, 0.6267, 0.1383], ["W", 0.6957, 0.1254, 0.0687], ["S", 0.3632, 0.7922, 0.9992], ["S", 0.3648, 0.7937, 0.1366], ["W", 0.8632, 0.4592, 0.0689], ["S", 0.53, 0.1272, 0.9997], ["S", 0.5293, 0.1248, 0.1379], ["W", 0.0304, 0.7925, 0.069], ["S", 0.6962, 0.459, 0.0003], ["S", 0.6973, 0.4594, 0.1385], ["W", 0.0295, 0.2917, 0.0693], ["S", 0.6964, 0.9592, 0.0003], ["S", 0.6958, 0.9586, 0.1373], ["Ga", 0.5897, 0.1113, 0.3376], ["O", 0.2249, 0.5838, 0.7595], ["Ti", 0.6516, 0.5867, 0.5792], ["Ga", 0.3572, 0.3738, 0.8151], ["Ga", 0.0354, 0.1634, 0.751], ["O", 0.1838, 0.2802, 0.5337], ["O", 0.6548, 0.8137, 0.6908], ["O", 0.0124, 0.4506, 0.255], ["O", 0.0702, 0.0299, 0.5612], ["O", 0.3099, 0.7094, 0.6601], ["O", 0.2574, 0.1326, 0.4791], ["O", 0.4931, 0.8651, 0.7767], ["Ti", 0.7667, 0.956, 0.3055], ["O", 0.4248, 0.4099, 0.4139], ["O", 0.3112, 0.4839, 0.6636], ["O", 0.3889, 0.0942, 0.5847], ["O", 0.2512, 0.2758, 0.7475], ["Ti", 0.1144, 0.3648, 0.3819], ["Ti", 0.692, 0.8797, 0.6161], ["O", 0.9974, 0.0841, 0.6785], ["O", 0.6738, 0.7796, 0.392], ["Ga", 0.9806, 0.8378, 0.566], ["O", 0.8043, 0.6158, 0.7235], ["O", 0.483, 0.2663, 0.7051], ["O", 0.7202, 0.7832, 0.7903], ["O", 0.9391, 0.2884, 0.3635], ["Ti", 0.4127, 0.777, 0.2981], ["O", 0.6096, 0.9743, 0.4844], ["O", 0.4498, 0.3186, 0.8619], ["Ti", 0.2647, 0.6453, 0.4275], ["Ga", 0.9601, 0.6443, 0.431], ["Ga", 0.8776, 0.4398, 0.6238], ["Ga", 0.2642, 0.964, 0.6384], ["O", 0.4013, 0.8095, 0.3804], ["O", 0.1682, 0.457, 0.4539], ["Ti", 0.8229, 0.2722, 0.7581], ["O", 0.5868, 0.8563, 0.2681], ["O", 0.7777, 0.7806, 0.2833], ["O", 0.578, 0.2284, 0.3935], ["O", 0.1276, 0.8, 0.3431], ["O", 0.1547, 0.9794, 0.6952], ["O", 0.8473, 0.1067, 0.2586], ["O", 0.1348, 0.603, 0.8748], ["O", 0.7972, 0.3054, 0.6827], ["Ga", 0.8891, 0.8713, 0.8306], ["O", 0.0218, 0.5617, 0.6775], ["Ti", 0.0782, 0.1288, 0.4819], ["O", 0.2002, 0.5581, 0.3551], ["O", 0.9234, 0.4738, 0.7874], ["Ti", 0.3847, 0.3595, 0.6878], ["O", 0.247, 0.584, 0.5539], ["Ti", 0.1059, 0.4596, 0.8263], ["O", 0.983, 0.7795, 0.8079], ["O", 0.1685, 0.7817, 0.7543], ["O", 0.4945, 0.5069, 0.763], ["Ga", 0.4811, 0.5333, 0.4731], ["O", 0.5789, 0.9595, 0.6064], ["O", 0.3024, 0.1237, 0.3604], ["O", 0.1319, 0.9926, 0.2763], ["O", 0.1192, 0.8055, 0.5974], ["O", 0.791, 0.4652, 0.4473], ["Ga", 0.0807, 0.6283, 0.3002], ["Ga", 0.1598, 0.6946, 0.5468], ["O", 0.6804, 0.0168, 0.3641], ["O", 0.657, 0.4959, 0.3346], ["O", 0.9467, 0.9913, 0.3391], ["O", 0.454, 0.6082, 0.3093], ["Ga", 0.8117, 0.7932, 0.4505], ["Ga", 0.6338, 0.6474, 0.3303], ["O", 0.9286, 0.2905, 0.8452], ["Ti", 0.3481, 0.2364, 0.5476], ["O", 0.4355, 0.6719, 0.4591], ["Ti", 0.4764, 0.1251, 0.7458], ["O", 0.7143, 0.2068, 0.5385], ["Ti", 0.5012, 0.0124, 0.5486], ["O", 0.4371, 0.9837, 0.2951], ["O", 0.9611, 0.6889, 0.2587], ["O", 0.8454, 0.0514, 0.5847], ["O", 0.964, 0.2376, 0.4927], ["O", 0.0418, 0.3372, 0.7421], ["O", 0.0453, 0.0347, 0.7994], ["O", 0.3316, 0.0603, 0.7988], ["O", 0.1883, 0.3108, 0.3071], ["O", 0.671, 0.6379, 0.495], ["O", 0.8541, 0.954, 0.8907], ["Ga", 0.3818, 0.6283, 0.6086], ["Ti", 0.0623, 0.1667, 0.6129], ["Ga", 0.4174, 0.239, 0.4218], ["O", 0.1343, 0.6844, 0.4627], ["Ti", 0.3335, 0.7813, 0.7336], ["Ga", 0.8854, 0.2769, 0.2853], ["Ti", 0.7958, 0.0974, 0.5145], ["O", 0.457, 0.4463, 0.5491], ["O", 0.984, 0.4974, 0.5539], ["O", 0.2539, 0.711, 0.258], ["Ga", 0.5684, 0.8572, 0.4208], ["O", 0.2736, 0.2373, 0.6283], ["Ti", 0.7404, 0.4095, 0.364], ["O", 0.3479, 0.8574, 0.534], ["Ga", 0.7036, 0.3612, 0.5123], ["Ga", 0.1419, 0.1288, 0.3323], ["O", 0.8042, 0.7711, 0.5998], ["Ti", 0.9687, 0.6332, 0.7517], ["Ga", 0.0934, 0.4043, 0.5368], ["O", 0.8771, 0.9811, 0.4736], ["O", 0.6422, 0.1844, 0.7832], ["O", 0.8894, 0.7432, 0.3865], ["O", 0.9498, 0.765, 0.4924], ["Ti", 0.9631, 0.8312, 0.3131], ["O", 0.2302, 0.4133, 0.8485], ["Ti", 0.6518, 0.6381, 0.7273], ["O", 0.1206, 0.2011, 0.4069], ["O", 0.0562, 0.3374, 0.6199], ["O", 0.9357, 0.5323, 0.3579], ["O", 0.8248, 0.0929, 0.7601], ["Ga", 0.2703, 0.9684, 0.315], ["O", 0.7222, 0.2788, 0.2998], ["O", 0.5585, 0.716, 0.5801], ["O", 0.5097, 0.2656, 0.5003], ["Ti", 0.1463, 0.4855, 0.6885], ["O", 0.5702, 0.5349, 0.6559], ["O", 0.3972, 0.9705, 0.6937], ["O", 0.7373, 0.4715, 0.5823], ["Ga", 0.6744, 0.9161, 0.7623], ["Ti", 0.1531, 0.9487, 0.7711], ["H", 0.1964, 0.3374, 0.2664], ["H", 0.074, 0.4604, 0.2226], ["H", 0.8806, 0.6266, 0.2353], ["H", 0.3841, 0.5167, 0.324], ["H", 0.4089, 0.2176, 0.8608], ["H", 0.7629, 0.8961, 0.9083], ["H", 0.2212, 0.6568, 0.8966], ["H", 0.9197, 0.2071, 0.8638]]}, "definitions": "The barrier for holes is the channel's valence edge less the insulator's, and that for electrons is the insulator's conduction edge less the channel's. By our own rule, the glass's valence edge passes over one filled level for every 20 anions, which in oxides usually puts it 0.2 to 0.7 eV under the highest, and with nitrogen can put it further. Its conduction edge passes over up to as many empty levels that are spread over fewer than ten atoms.", "run_times": ["r²SCAN and HSE06 on the channel in our DFT code, 2 runs (3 to 12 atoms): 22 to 28 s each on 16 vCPUs (AMD EPYC, Intel Xeon).", "melt, quench and vibrations of the glass with PET-MAD, 6 runs (110 atoms): 2,395 to 4,242 s each on 4 vCPUs (AMD EPYC).", "r²SCAN relaxation of the glass in our DFT code, 6 runs (110 atoms): 220 to 949 s each on 16 vCPUs (AMD EPYC, Intel Xeon).", "levels of the glass in our DFT code, once with HSE06 and twice with dielectric-dependent PBE0, 6 runs (110 atoms): 337 to 811 s each on 16 vCPUs (AMD EPYC, Intel Xeon).", "melt and quench of the film with PET-MAD, 16 runs (133 atoms): 2,153 to 2,574 s each on 4 vCPUs (AMD EPYC).", "relaxation of the sheet on the film with PET-MAD and D3, 16 runs (169 atoms): 456 to 1,053 s each on 4 vCPUs (AMD EPYC).", "r²SCAN+rVV10 relaxation of the stack in our DFT code, 16 runs (169 atoms): 63 to 134 s each on 16 vCPUs (AMD EPYC, Intel Xeon)."]}